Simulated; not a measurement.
{"formula": "YMg2Cr3S8", "space_group": "R-3m", "property": "magnetic ground state among collinear orders", "method": {"name": "r²SCAN", "program": "dft", "known_error": "On insulators without a U in our tests, it told rightly whether a magnet has a net moment or is an antiferromagnet in 124 of 135, missed measured ordered moments by 0.4 μB on average, and gave an order to 9 of 22 that really have none. Its competing phases and elements may have used one too. Put on one zero, their energies agreed within 0.13 meV per atom in nine of ten, but about one magnetic run in fifty ended in another state."}, "notes": ["The moments are spins alone, and a site's is that within a sphere whose radius is about 0.4 of its atom's shortest bond.", "A label such as S1 counts that element's sites, in the structure's order."], "caution": "Some of these results are doubtful; see the notes after them.", "values": {"magnetic_order": "antiferromagnetic", "kind_of_order_is_decided_in_this_method": true, "net_moment_μB_per_formula_unit": 0.0, "site_moments_μB": {"Cr": [2.8, -2.8], "S1": [0.08, -0.08], "S2": [0.04, -0.04]}, "list_of_orders": [{"order": "the ground state's order (spins opposed in none of the Cr–Cr pairs at 3.66 Å, none at 6.34 Å and all at 6.45 Å)", "energy_meV_per_magnetic_atom": -2.1}, {"order": "parallel spins", "energy_meV_per_magnetic_atom": 0}, {"order": "spins opposed in 1/3 of the Cr–Cr pairs at 3.66 Å, 2/3 at 6.34 Å and 1/3 at 6.45 Å", "energy_meV_per_magnetic_atom": 7.3}, {"order": "spins opposed in 2/3 of the Cr–Cr pairs at 3.66 Å, 1/3 at 6.34 Å and 1/3 at 6.45 Å", "energy_meV_per_magnetic_atom": 19.0}]}, "structure": {"cell": {"a": 7.322, "c": 18.297}, "sites": [["Y", "3a", 0, 0, 0], ["Mg", "6c", 0, 0, 0.3755], ["Cr", "9d", 0.5, 0, 0.5], ["S", "6c", 0, 0, 0.2374], ["S", "18h", 0.1587, 0.8413, 0.0961]], "relaxed_in": "r²SCAN", "starting_structure": "a calculated one from the Materials Project"}, "ground_state": {"method": "r²SCAN", "program": "dft", "energy_above_hull_meV_per_atom": 53}, "notes_on_the_results": {"notes": ["By their coarse meshes of k-points, the list's energies can be several meV off.", "Spins are parallel out to 6.34 Å, and opposed in all of the Cr–Cr pairs at 6.45 Å and in none at 7.32 Å. The spins form alternating (001) layers, 6.1 Å apart.", "This is the lowest state found from eight collinear starts. The list's distances and energies, per Cr, are from rougher runs with fewer k-points, on the structure relaxed from parallel spins. With the full k-points, and relaxed only where that promised a gain, this state lies 2.2 meV per Cr below parallel spins. Relaxing this order promised next to no gain, so its structure is the one to which the parallel start relaxed. The list leaves out further states, from +19.8 up.", "Without a U, the gap in r²SCAN of a compound with moments on an open d shell can be several times too narrow."]}}